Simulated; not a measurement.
{"formula": "CaHf2Rh3", "space_group": "P4/mmm", "property": "optical response and colour of a metal", "method": {"name": "r²SCAN", "program": "dft", "known_error": "In our tests on 21 metals, its reflectance near 633 nm missed the measured one by 4 percentage points in the median, but by 19 to 28 in copper, TiN and AuAl₂, and in an earlier test by 38 in VN."}, "notes": ["The spectrum is that of independent particles, without local fields or spin–orbit coupling. The free electrons' damping isn't calculated, but taken as 0.1 eV. The transitions between bands are smeared by 0.1 eV, and their lifetimes, which would smooth peaks and dips, are left out.", "A reflectance is a flat surface's at normal incidence, and the colour is that of its mirror reflection in daylight. They and ε are means over polarisations. The film is free-standing and has that mean ε, and the sunlight is AM1.5G. The sphere is far smaller than the wavelength, and a value for a range is a mean over photon energy. The dip is the lowest clear local minimum from 390 to 750 nm, and its place is only rough.", "The lowest plasmon is taken as the first energy at which ε₁ rises through zero with an ε₂ under 2, or under 5 if that zero is sharp. The strongest peak of energy loss can lie far higher. Over 8 eV ε₁ often grazes zero, so the plasmon can be many eV wide, and another zero could have counted. Its energy hasn't been tested against measurement."], "values": {"unscreened_plasma_energy_of_free_electrons_eV": 4.49, "least_unscreened_plasma_energy_over_polarisations_eV": 3.95, "polarisation_of_plasmon_and_onset": "along c", "lowest_plasmon_eV": 11.87, "interband_onset_eV": null, "reflectance_percent": {"450 nm": 33, "550 nm": 40, "633 nm": 50, "650 nm": 52}, "permittivity_at_633_nm": {"ε1": -3.3, "ε2": 10}, "dip_in_reflectance": {"wavelength_nm": 460, "reflectance_percent": 32}, "interband_ε2": {"0.5 eV": 63, "0.75 eV": 44, "1 eV": 30, "1.25 eV": 22, "1.5 eV": 17, "2 eV": 9.8, "3 eV": 9.4, "5 eV": 12}, "plasmonic_quality_−ε1/ε2_at_633_nm": 0.32, "colour_CIELAB": {"L*": 70, "a*": 7, "b*": 10, "C*": 12}, "sunlight_absorbed_by_an_opaque_piece_percent": 44, "daylight_through_a_10_nm_film_percent": 44, "width_of_hyperbolic_range_eV": 0.0, "absorption_of_a_small_sphere_in_water_um2_per_um3": {"400 to 700 nm": 20, "700 to 1350 nm": 6.9}, "mean_interband_ε2_from_800_to_2500_nm": 33}, "structure": {"cell": {"a": 3.243, "c": 10.481}, "sites": [["Ca", "1a", 0, 0, 0], ["Hf", "2g", 0, 0, 0.3387], ["Rh", "1d", 0.5, 0.5, 0.5], ["Rh", "2h", 0.5, 0.5, 0.2042]], "relaxed_in": "r²SCAN", "starting_structure": "a calculated one from the Open Quantum Materials Database"}, "ground_state": {"method": "r²SCAN", "program": "dft", "energy_above_hull_meV_per_atom": 0, "magnetic_order": "none"}, "notes_on_the_results": {"notes": ["The free electrons' plasma energy is 4.49 eV (4.0 across c and 5.4 along c). The plasmon is given for light polarised along c, where the crystal conducts best. That polarisation's ε₁ first rises through zero at 2.04 eV, but with an ε₂ of 9.2 that is too damped to count as a plasmon. The lowest zero that is sharp, or has little loss, is the plasmon at 11.87 eV.", "Up to 8 eV, the mean ε₂ of the transitions between bands has a local peak of 12 at 4.4 eV. For light polarised along c, the ε₂ of the transitions between bands is already over 1 at 0.3 eV, the lowest energy that is looked at, so no onset is given. A clear window, in which it stays under 1 just above the plasmon, is looked for only where the plasmon lies under 5 eV.", "At 633 nm, by axis, ε is −4.5 + 11i across c and −0.70 + 9.2i along c. Depending on the polarisation, it reflects 54% across c and 43% along c, a contrast of 12 points by the unrounded values.", "Between 0.5 and 5 eV, a small sphere of it in water absorbs with its most prominent peak at 2.24 eV, where its cross-section for each volume is 24 μm² per μm³ and ε is −0.83 + 9.1i for the polarisation that absorbs most. By 5 eV that cross-section has risen further, to 42. The sphere's plasmon needs ε₁ near −3.5 and a small ε₂.", "From 2.04 eV to 2.32 eV, ε₁ is negative for one polarisation and positive for another, and that is the widest of several such stretches. But to count as hyperbolic it has to be larger in size than ε₂ in both, and no such range is 0.05 eV wide. Within that stretch it comes nearest at 2.22 eV, where ε is −1.0 + 9.1i across c and 0.86 + 7.9i along c."]}, "run_times": {"this_property": ["r²SCAN single point with independent-particle optics (6 atoms, 588 k-points, 63 empty bands): 31 min on 4 vCPUs (AMD EPYC)."]}}